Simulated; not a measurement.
{"formula": "Ti4PdBi2", "space_group": "I4/mcm", "property": "Bader charges", "method": {"name": "r²SCAN, with Bader's analysis of the density", "program": "our DFT code", "known_error": "In our tests on over 100 crystals, our DFT code's and VASP's mean charges of an element differed by 0.01 e in the median, and by about 0.3 e at most, in perchlorates, where our DFT code's match a calculation with all the electrons."}, "notes": ["A Bader charge is not an oxidation state: in a salt it's usually smaller, and in an alloy it also counts how the atoms share the space.", "Our own script averages the atoms' charges, and gives any maximum of the density on a bond between two like atoms of a non-metal or metalloid to those atoms.", "Electrons between the atoms, as in an electride, count as an atom's unless the density has a maximum there.", "The values leave out spin–orbit coupling.", "The remaining notes are on the crystal's structure and ground state.", "r²SCAN can give a metal moments that are too large, or that the real one lacks, and can choose the wrong order."], "caution": "The crystal's structure or ground state is in some doubt; see the notes after the results.", "values": {"mean_charges_e": {"Ti": 1.11, "Pd": -1.82, "Bi": -1.31}, "mean_basin_volumes_Å3": {"Ti": 13.0, "Pd": 22.1, "Bi": 34.8}}, "structure": {"cell": {"a": 10.645, "c": 5.065}, "sites": [["Ti", "16k", 0.0842, 0.2074, 0], ["Pd", "4a", 0, 0, 0.25], ["Bi", "8h", 0.1418, 0.6418, 0]], "relaxed_in": "r²SCAN", "starting_structure": "a calculated one, made by putting other elements into a structure from the Materials Project or the Crystallography Open Database and relaxing it with the learned potential PET-OMat"}, "ground_state": {"method": "r²SCAN", "program": "our DFT code", "energy_above_hull_meV_per_atom": 21, "magnetic_order": "antiferromagnetic", "kind_of_order_is_decided_in_this_method": false}, "notes_on_the_results": {"notes": ["The remaining notes are on the crystal's structure and ground state.", "The magnetic order is undecided, since the lowest states are too close to rank with confidence.", "In its magnetic order, a distortion strains the crystal by up to 0.6% and shifts atoms by up to 0.01 Å, which is averaged out in the structure that is given."]}, "run_times": {"this_property": ["Our DFT code, r²SCAN single point with Bader charges (28 atoms, 160 k-points, spin-polarised): 83 s on 16 vCPUs (AMD EPYC)."]}}